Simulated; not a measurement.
{"film": "amorphous In–W oxide (In:W = 5:1)", "defect": "an oxygen vacancy", "series": "Oxygen vacancies in amorphous In–W oxide (In:W = 5:1), from site to site", "method": "Plane-wave PAW DFT in our DFT code, at the one k-point (¼, ¼, ¼) and at the film's own fixed lattice. r²SCAN found the structures, with the middle of a smooth cutoff at 330 eV in the searches and then at 540 eV. HSE06, DD-PBE0 and HISS are single points at those structures, at 510 eV. DD-PBE0 has 1/ε∞ = 0.258 of exact exchange, by the film's calculated ε∞, and HISS is a double range-separated hybrid. An even number of electrons was relaxed without spin, and then tested for a lower magnetic state in r²SCAN, but in the hybrids' single points only at saddles with a narrow gap, and where W has about a fifth or more of r²SCAN's highest filled level. \"HSE06, relaxed\" is no single point, but has each structure converged again in HSE06. At each charge DFT relaxed starting structures about the site, and for a full shell that stayed there a learned potential proposed more. The lowest form at the site was taken, which needn't be the lowest in the cell. Where hops were searched, it then settled, step by step, into any lower minimum that it reaches with its electrons kept, either over less than 0.2 eV or, if that minimum is no hop away, by a way no higher than its lowest hop. Values are for the settled form unless they say otherwise. No search was made for single electrons on one or two W ions, which r²SCAN may not hold. A vacancy lies at that O site of the perfect film which is left over when all O are matched to those by the least movement, so it can move while trapped electrons stay on some of the same metals. An ionised one often settles at another site, and its main level then includes that move. Annealing, which wasn't done, would let an ionised one find lower sites and the glass close up further about it, and so raise its levels. Where no other start held two electrons, some moved metals or an O by 1 to 3 Å to make room for them, and how fast such a form arises is unknown. A formation energy has the Fermi level at the conduction edge, counts O from ½O₂ and H from ½H₂ at rest, and has Kumagai and Oba's correction for a charge's images. A level (q/q′) is the Fermi level at which those charges tie. Levels are counted from the same method's conduction edge in the perfect cell, with its atoms at rest, so a negative one is in the gap and a positive one in the band. That edge is at Γ, from a 2×2×2 mesh. Electrons that spread over more than a quarter of the atoms are the band's, and give no value. Atoms' shares and charges, lengths and harmonic wavenumbers are r²SCAN's. A free energy adds the ideal gas and three modes for each atom that comes or goes, and no other change in the film's vibrations or edges. To see whether the glass itself had relaxed, each full shell's form was undone, with any missing O put back in the best of up to 25 holes. A form one hop away wasn't, and may include such a gain. It's the end of one of the lowest few hops, and others may end lower. A metal counts as bonded to O and to H within 2.65 and 2.45 Å for In and 2.55 and 2.25 Å for W. A bond to O is broken or made if it passes that by 0.15 Å on both sides. Coordinates are in Å from the O, the vacant site, the H or the middle of two H.", "film's_making": "The film is modelled by 6 cubic and periodic cells of 165 atoms, with no surface and no hydrogen of their own. They're fully oxidised (In at +3, W at +6), so no cation dopes them, and they have no carriers. A learned potential cooled each from a melt, at 30 K/ps from 1,900 to 700 K, at no pressure. Its cations began mixed at random, and cells so small can't show whether they would separate. r²SCAN relaxed the cells to zero pressure, though a cube keeps a shear stress, mostly of 1 to 2 GPa, and aged them: it put a vacancy (neutral, and +2) or a proton at each O, or a hydride beside each metal atom, relaxed, undid that and relaxed again, and kept forms that were over 0.04 eV lower with no O–O or metal–metal bond. A wider search can still find lower ones. A sputtered or ALD film isn't made so, and its structure may differ.", "known_errors": "A random sample of defects was repeated, across some tens of amorphous oxides of In or Sn with various other cations. At the same structures, 34 r²SCAN levels differed in VASP by 0.03 eV, and 70 formation energies by 0.05 (root mean squares; 2 and 4% of the gap). From each method's conduction edge, 136 levels lay on average 0.53 eV higher in r²SCAN than in the RPA with G₀W₀'s edge, and 0.38 higher in HSE06 (20 and 14% of G₀W₀'s gap). DD-PBE0's and HISS's differed from the RPA's by 2 and 4% of it (root mean squares), though their gaps are 19 and 23% wider. None of those was a one-electron level, or that of a hydroxyl's own search. The following tests are of the same methods in amorphous In–Ga–Zn oxides, and not in this film. At 34 sites r²SCAN's search was repeated with twice the effort and another seed. Of their 60 forms, 49 kept their energy within 0.05 eV. Seven came out lower, by up to 0.4 eV (about 30% of r²SCAN's gap), and four higher, by up to 0.75. Forms in five compositions were relaxed again in cells eight times as large, in r²SCAN at the lower cutoff and with no new search. Some bare vacancies then gave their electrons to the band, and fell by 0.4 to 1.5 eV (30% of r²SCAN's gap or more), so the small cell can hold forms that a film wouldn't. They were all three neutral ones whose filled level lay within 0.3 eV of the conduction edge, three of 13 from there to 0.7, and seven of nine at +1 within 0.6, but none of 13 deeper forms. With electrons kept at the defect, 39 levels moved by 0.05 eV (root mean square; 4% of that gap), and 81 formation energies by 0.06, but 20 others, in which more than five atoms move over 0.5 Å, by 0.18 (15%). Where the ionised vacancy barely stays at its site, how far it settles depends on the search. ", "lab_check": "Nothing that this method gives for defects in this film has been checked against measurements. Against six measured amorphous oxides with Sn or Mg, HSE06's gaps were on average 31% too narrow, and HISS's and DD-PBE0's 12 and 15% off (root mean squares). What follows is of the same method in oxides of In, Ga and Zn alone. We found no measured thermodynamic level or formation energy of this defect in an amorphous film, so those and their trends with composition are unchecked. In crystalline ZnO, each method makes the vacancy deep, with no stable +1 charge, as is observed. Its filled level's depth there was 32% (1.0 eV) less than its absorption peak's energy in HSE06, which misses our bar of 0.8 eV, and 9 to 11% less in DD-PBE0 and HISS. With no bar set, 53 neutral vacancies' filled levels in amorphous InGaZnO₄ were compared with the mean optical depths of states in two sorts of transistor, which were put down to vacancies only by comparison with DFT. On average HSE06's were 17 and 31% too shallow, DD-PBE0's 36 and 13% too deep, and HISS's within 15%. HSE06's gap of amorphous InGaZnO₄ is 21% under measured ones, and DD-PBE0's and HISS's are 8 to 9% over.", "cell": {"atoms": "In50 W10 O105", "side_Å": 13.11, "film's_density_g/cm³": 6.73}, "site": "cell 1, site 114 (In4), an O that was chosen at random, apart from its cell's others", "that_O_in_the_perfect_film": {"its_metals_(and_how_many_O_each_has)": "In at 2.13 Å (6 O), In at 2.15 Å (6 O), In at 2.19 Å (6 O), In at 2.24 Å (6 O)", "Bader_charge_e": -1.29, "electron's_potential_energy_over_the_mean_at_O_eV": 0.14, "atoms_within_3.5_Å_xyz": "O 0.00 0.00 0.00; In -0.59 -1.69 1.16; In -0.71 1.66 -1.18; In 1.50 -0.93 -1.29; In 1.30 0.97 1.55; O 1.39 -2.33 0.42; O 0.88 2.61 0.24; O 0.65 0.37 -2.68; O 0.34 -0.54 2.73; O 2.83 0.11 0.28; O -2.57 0.71 -1.20; O -2.37 -0.39 1.72; O -0.93 -1.82 -2.51; In -2.70 -1.29 -1.58"}, "cell's_gap_eV": {"r²SCAN": 1.65, "HSE06": 2.64, "DD-PBE0": 3.43, "HISS": 3.56, "HSE06, relaxed": 2.67}, "calculated_static_permittivity_in_the_correction": 15.1, "charges": [{"charge": "+2", "starting_structures": "29", "film's_change": {"furthest_move": "O by 1.45 Å", "move_over_0.5_Å": "4 O and 2 In", "bonds_broken": "5 In–O", "bonds_made": "5 In–O"}, "atoms_within_3.5_Å_xyz": "In 1.43 -1.22 -1.33; In -0.67 -1.93 1.08; O 0.38 0.26 -2.26; In 1.38 1.03 1.59; In -0.78 1.81 -1.33; O -0.74 -1.99 -1.12; O 0.81 2.38 0.09; O 0.33 -0.57 2.50; O 2.58 0.00 0.17; O -2.41 0.56 -1.06; O 1.39 -2.44 0.51; O -2.31 -0.52 1.66; In -2.76 -1.43 -1.40", "formation_energy_eV": {"r²SCAN": 3.67, "HSE06": 3.84, "DD-PBE0": 4.56, "HISS": 4.91, "HSE06, relaxed": 3.93}, "of_which_the_images'_correction_in_r²SCAN_eV": 0.3, "a_lower_form_one_hop_away": {"hop": "the vacancy moves", "barrier_in_r²SCAN_eV": 1.03, "formation_energy_eV": {"r²SCAN": 3.07, "HSE06": 3.04, "DD-PBE0": 3.75, "HISS": 3.91, "HSE06, relaxed": 3.09}}}, {"charge": "+1", "starting_structures": "4, of which 4 gave electrons to the conduction band", "no_form": "r²SCAN found none here, and the hybrids weren't tried."}, {"charge": "0", "starting_structures": "35", "trapped_electrons": {"of_the_highest_filled_level": "In with 5 O has 21% (and gains 0.64 e), In with 4 O has 17% (and gains 0.56 e)", "closest_of_those_metals": "In–In at 2.77 Å, against 3.31 in the perfect film"}, "film's_change": {"furthest_move": "O by 1.09 Å", "move_over_0.5_Å": "6 O and 3 In", "bonds_broken": "7 In–O", "bonds_made": "5 In–O and 1 W–O"}, "atoms_within_3.5_Å_xyz": "In 0.99 -1.19 -1.08; In -0.52 -1.85 1.15; In 1.37 0.93 1.65; In -0.79 1.78 -1.31; O 0.50 0.39 -2.31; O 0.81 2.33 0.12; O 2.55 -0.12 0.21; O -2.38 0.51 -1.01; O 0.35 -0.58 2.72; O -2.30 -0.51 1.74; O -0.95 -1.85 -2.58; In -2.72 -1.44 -1.57", "trapped_electrons'_Kohn–Sham_level_eV": {"r²SCAN": -1.18, "HSE06": -1.79, "DD-PBE0": -2.53, "HISS": -2.36, "HSE06, relaxed": -1.84}, "formation_energy_eV": {"r²SCAN": 3.63, "HSE06": 3.35, "DD-PBE0": 3.38, "HISS": 3.82, "HSE06, relaxed": 3.33}, "a_lower_form_one_hop_away": {"hop": "the vacancy moves", "barrier_in_r²SCAN_eV": 1.72, "formation_energy_eV": {"r²SCAN": 3.37, "HSE06": 3.14, "DD-PBE0": 3.17, "HISS": 3.58, "HSE06, relaxed": 3.13}}}], "level_(+2/0)_from_the_conduction_edge_eV": {"r²SCAN": -0.02, "HSE06": -0.24, "DD-PBE0": -0.59, "HISS": -0.55, "HSE06, relaxed": -0.3}, "that_level_with_the_lower_forms_one_hop_away_eV": {"r²SCAN": 0.15, "HSE06": 0.05, "DD-PBE0": -0.29, "HISS": -0.16, "HSE06, relaxed": 0.02}, "stable_charge_at_the_conduction_edge,_before_any_hop": {"r²SCAN": "0", "HSE06": "0", "DD-PBE0": "0", "HISS": "0", "HSE06, relaxed": "0"}, "those_methods_agree_on_it": true, "notes": ["At charge +2, the film doesn't go back once the defect is undone, but in r²SCAN stays 0.27 eV over where it began.", "In r²SCAN, HSE06 and relaxed HSE06, the other charge is the stable one after that hop."], "note_on_the_runs": "A run of rough relaxations has up to four, with the time of all and the steps of the longest.", "run_times": ["rough r²SCAN relaxations of a search, in our DFT code, 43 runs (164 to 165 atoms): 100 to 1,632 s each on 4 vCPUs (AMD EPYC, Intel Xeon).", "relaxations with a learned potential, and not DFT, 2 runs (164 atoms): 7 to 8 s each on one shared H100.", "r²SCAN relaxation and single point, in our DFT code, 4 runs (164 to 165 atoms): 290 to 924 s each on 8 vCPUs (Intel Xeon).", "single points in HSE06, DD-PBE0, HISS, with the search for lower states, in our DFT code, 3 runs (164 to 165 atoms): 44 to 50 s each on one H100.", "HSE06 relaxation and single point, in our DFT code, 3 runs (164 to 165 atoms): 24 to 26 s each on one H100.", "the molecule O₂ in each method, in our DFT code (2 atoms): 322 s on 8 vCPUs (Intel Xeon).", "r²SCAN force constants by finite differences, in our DFT code (165 atoms): 265 s on 8 vCPUs (AMD EPYC).", "single points in r²SCAN, HSE06, DD-PBE0, HISS, with the search for lower states, in our DFT code (165 atoms): 172 s on one H100.", "single points in HSE06, with the search for lower states, in our DFT code (165 atoms): 47 s on one H100."]}